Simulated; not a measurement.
{"formula": "Y2Co3", "space_group": "Cmce", "property": "orbital make-up of the electronic states", "method": {"name": "r²SCAN, with Löwdin's projections of the states", "program": "our DFT code", "known_error": "In our tests on 61 crystals, our DFT code and VASP agreed within 0.05 eV on a centre and 1 point on a share nine times in ten, but another choice of orbitals often changes a share by 10 to 60% of itself, and typically moves a centre by 0.1 eV, or by 0.3 for an early metal's d and 0.7 for a metal's p."}, "notes": ["Our DFT code projects the states on free atoms' orbitals, made orthogonal by Löwdin's method, and our own script averages over energy, so counts and shares are approximate.", "A shell's centre is the mean energy of the middle 80% of its filled states, over all its element's atoms, and its marks are the means around their 10% and 90% points. Its count includes its share of the bonds, so a formally empty shell has one too.", "Energies are from the Fermi level, and states are counted down to −12 eV, or −17 for Y 4d. A shell may have gaps between its marks, so its centre is a mean and needn't be a level. Weight in a distant band can pull a mark far out, and the centre too.", "Densities of states are of both spins, and are converged to about 5%, except beside narrow peaks and in dips. Those at the Fermi level are averaged over about 0.1 eV, so beside a steep edge they take in its tail.", "The rest of the states lies in shells that aren't named, such as most elements' outer s, or in no orbital, as between the atoms. Most metals' empty p shells aren't projected on, so their neighbours' counts and shares take in part of that weight.", "The d shell of Y is wide enough to take in part of the neighbours' states, so its weight in the filled states and at the Fermi level can be too high.", "The remaining notes are on the crystal's structure and ground state.", "r²SCAN puts the magnetic metals Cr, Fe and Co too low in energy beside many of their compounds, so one that has been made can seem unstable, most of all where that element is among its competing phases.", "r²SCAN can give a metal moments that are too large, or that the real one lacks, and can choose the wrong order."], "structure": {"cell": {"a": 5.863, "b": 9.148, "c": 6.74}, "sites": [["Y", "8f", 0, 0.1725, 0.4066], ["Co", "4a", 0, 0, 0], ["Co", "8e", 0.25, 0.4311, 0.25]], "relaxed_in": "r²SCAN", "starting_structure": "a calculated one, made by putting other elements into a structure from the Materials Project or the Crystallography Open Database and relaxing it with the learned potential PET-OMat"}, "values": {"filled_shells": {"Y 4d": {"electrons_per_atom": 2.2, "centre_eV": -2.09, "lower_mark_eV": -4.0, "upper_mark_eV": -0.5}, "Co 3d": {"electrons_per_atom": 7.8, "centre_eV": -2.32, "lower_mark_eV": -3.9, "upper_mark_eV": -0.9}}, "states_at_the_fermi_level_per_eV_per_atom": 0.68, "mean_states_per_eV_per_atom_in_ranges_from_the_fermi_level": {"−1.5 to 0 eV": 1.03, "−0.3 to 0 eV": 0.59, "0 to 0.3 eV": 0.62, "0 to 1.5 eV": 1.0}, "shares_at_the_fermi_level_percent": {"Co 3d": 52, "Y 4d": 33, "the rest": 15}, "states_at_the_fermi_level_per_eV_per_atom_of_its_element": {"Y 4d": 0.55, "Co 3d": 0.59}}, "ground_state": {"method": "r²SCAN", "program": "our DFT code", "energy_above_hull_meV_per_atom": 13, "magnetic_order": "antiferromagnetic"}, "notes_on_the_results": {"notes": ["Within 1.5 eV of the Fermi level the density of states, per eV and atom and averaged over about 0.1 eV, is highest (1.73) at −1.25 eV. Within 1.5 eV of the Fermi level it is lowest (0.48) at −0.35 eV."]}, "run_times": {"this_property": ["Our DFT code, r²SCAN single point with density of states (20 atoms, 144 k-points, 770-point k-mesh for the density of states, spin-polarised): 2.1 min on 16 vCPUs (AMD EPYC)."]}}